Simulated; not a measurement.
{"formula": "Mn2FeSi", "space_group": "Pmmm", "property": "optical response and colour of a metal", "method": {"name": "r²SCAN", "program": "dft", "known_error": "In our tests on 21 metals, its reflectance near 633 nm missed the measured one by 4 percentage points in the median, but by 19 to 28 in copper, TiN and AuAl₂, and in an earlier test by 38 in VN."}, "notes": ["The spectrum is that of independent particles, without local fields or spin–orbit coupling. The free electrons' damping isn't calculated, but taken as 0.1 eV. The transitions between bands are smeared by 0.1 eV, and their lifetimes, which would smooth peaks and dips, are left out.", "A reflectance is a flat surface's at normal incidence, and the colour is that of its mirror reflection in daylight. They and ε are means over polarisations. The film is free-standing and has that mean ε, and the sunlight is AM1.5G. The sphere is far smaller than the wavelength, and a value for a range is a mean over photon energy.", "These are the figures of the magnetic order that is given, and can change much with that order. The plasma energy and colour can be far off if the moments are false. Its magnetic order, with its orbitals, has less symmetry than the structure, and so adds to any difference between polarisations. Domains, or warmth, would average that part out.", "The lowest plasmon is taken as the first energy at which ε₁ rises through zero with an ε₂ under 2, or under 5 if that zero is sharp. The strongest peak of energy loss can lie far higher. Over 8 eV ε₁ often grazes zero, so the plasmon can be many eV wide, and another zero could have counted. Its energy hasn't been tested against measurement.", "The remaining notes are on the crystal's structure and ground state.", "r²SCAN puts the magnetic metals Cr, Fe and Co too low in energy beside many of their compounds, so one that has been made can seem unstable, most of all where that element is among its competing phases.", "r²SCAN can give a metal moments that are too large, or that the real one lacks, and can choose the wrong order.", "r²SCAN's large moments on Mn made several metals' volumes over 5% too large in our tests."], "caution": "The crystal's structure or ground state is in some doubt; see the notes after the results.", "values": {"unscreened_plasma_energy_of_free_electrons_eV": 2.44, "least_unscreened_plasma_energy_over_polarisations_eV": 1.29, "polarisation_of_plasmon_and_onset": "along a", "lowest_plasmon_eV": 19.26, "interband_onset_eV": null, "reflectance_percent": {"450 nm": 53, "550 nm": 60, "633 nm": 56, "650 nm": 57}, "permittivity_at_633_nm": {"ε1": 3.2, "ε2": 27}, "interband_ε2": {"0.5 eV": 34, "0.75 eV": 50, "1 eV": 41, "1.25 eV": 41, "1.5 eV": 33, "2 eV": 26, "3 eV": 15, "5 eV": 8.9}, "colour_CIELAB": {"L*": 81, "a*": -2, "b*": 4, "C*": 5}, "sunlight_absorbed_by_an_opaque_piece_percent": 42, "daylight_through_a_10_nm_film_percent": 17, "width_of_hyperbolic_range_eV": 0.0, "absorption_of_a_small_sphere_in_water_um2_per_um3": {"400 to 700 nm": 13, "700 to 1350 nm": 3.8}, "mean_interband_ε2_from_800_to_2500_nm": 41}, "structure": {"cell": {"a": 3.627, "b": 3.794, "c": 3.528}, "sites": [["Mn", "1a", 0, 0, 0], ["Mn", "1f", 0.5, 0.5, 0], ["Fe", "1d", 0.5, 0, 0.5], ["Si", "1g", 0, 0.5, 0.5]], "relaxed_in": "r²SCAN", "starting_structure": "a calculated one from the Alexandria database"}, "ground_state": {"method": "r²SCAN", "program": "dft", "energy_above_hull_meV_per_atom": 52, "magnetic_order": "antiferromagnetic"}, "notes_on_the_results": {"notes": ["The free electrons' plasma energy is 2.44 eV (3.3 along a, 1.3 along b and 2.3 along c). The plasmon is given for light polarised along a, where the crystal conducts best. That polarisation's ε₁ first rises through zero at 0.56 eV, but with an ε₂ of 41 that is too damped to count as a plasmon. The lowest zero that is sharp, or has little loss, is the plasmon at 19.26 eV.", "Up to 8 eV, the mean ε₂ of the transitions between bands has local peaks of 51 at 0.8 eV and 8.8 at 6.4 eV. For light polarised along a, the ε₂ of the transitions between bands is already over 1 at 0.3 eV, the lowest energy that is looked at, so no onset is given. A clear window, in which it stays under 1 just above the plasmon, is looked for only where the plasmon lies under 5 eV.", "At 633 nm, depending on the polarisation, it reflects 55% along a, 59% along b and 56% along c, a contrast of 4 points.", "The absorption of a small sphere of it in water has no strong, clear peak between 0.5 and 5 eV, but rises to 57 μm² per μm³ by 5 eV. The sphere's plasmon needs ε₁ near −3.5 and a small ε₂.", "From 3.24 eV to 4.38 eV, ε₁ is negative for one polarisation and positive for another, and that is the widest of several such stretches. But to count as hyperbolic it has to be larger in size than ε₂ in both, and no such range is 0.05 eV wide. Within that stretch it comes nearest at 3.56 eV, where ε is −0.21 + 14i along a, 1.5 + 12i along b and −2.4 + 14i along c.", "The remaining notes are on the crystal's structure and ground state.", "The crystal's relaxation moved far from the starting structure.", "In its magnetic order, a distortion shifts atoms by up to 0.07 Å, which is averaged out in the structure that is given."]}, "run_times": {"this_property": ["r²SCAN single point with independent-particle optics (8 atoms, 2,304 k-points, 1,152-point k-mesh for the optics, 113 bands, k·p interpolation between the k-points, spin-polarised): 2.0 min on 16 vCPUs (AMD EPYC)."]}}